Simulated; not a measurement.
{"material": "amorphous Al₆₄Zr₃₀Hf₆ oxide", "family": "optical oxide films and glasses", "design": {"base": "Al", "second": "Zr", "second_percent": 30, "third": "Hf", "third_percent": 6, "fourth": null, "fourth_percent": 0}, "nominal_atomic_percent": {"Al": 23.88, "Hf": 2.24, "O": 62.69, "Zr": 11.19}, "method": "One cell of this glass, which learned potentials quenched from the melt and DFT then relaxed. One cell's values scatter about the glass's. Springs kept the hot anions from pairing. So fast a quench leaves more disorder than a real glass has, and the composition may really crystallise or unmix. VASP then calculated the cells in r²SCAN+rVV10 at one k-point, without spin. A cell counts as relaxed if no force is over 0.15 eV/Å. A learned potential proposes how the ions follow a strain or a field, and directions in which it slides are pinned. That can leave one cell's modulus a fifth too high. The moduli are Voigt's averages, an upper bound. Neighbours are counted within 1.32 times the cation's usual distance to its three nearest anions, and their means are over the cations. The mean bond length averages each kind of bond's median. The formation energy is from the elements' crystals and molecules, whose runs had their own cutoff and k-meshes, with no correction. The electrons' responses are plain r²SCAN's. The spectrum is of independent electrons on a finer mesh, with the empty bands raised by HSE06's shift. Tauc's line is fitted where α is 30,000 to 200,000 per cm, and no gap is given where it ends well below the cells' lowest transitions. The index is at 633 nm, from ε∞ in a finite field, with that spectrum's dispersion.", "check_against_measurements": {"summary": "Against measurements on dense films and bulk glasses of oxides and oxynitrides, this method's mean error, and its root-mean-square error in a change, were: density 1% low and 5% (45 cases); Young's modulus 18% low and 21% (29 cases); index 1% high and 3% (34 cases); dielectric constant κ 3% low and 37% (76 cases); Tauc gap 13% low and 23% (31 cases, and 1 with no value). Over amorphous materials of all sorts, they were 1% high and 2% for 50 bond lengths, and 1% high and 13% for 53 coordination numbers. No formation energy or thermal conductivity was compared.", "properties": {"density": {"bar": "met", "least_change_taken_as_resolved": "12%"}, "Young's modulus": {"bar": "missed, with an error in a change of 21% (23% among films), against a bar of 11% and 64% for predicting no change", "least_change_taken_as_resolved": "26%"}, "refractive index": {"bar": "missed, with an error in a change of 4.1% among films, against a bar of 3.5% and 19% for predicting no change", "least_change_taken_as_resolved": "7%"}, "dielectric constant κ": {"bar": "missed, with an error in a change of 37% (45% among films), against a bar of 15% and 90% for predicting no change", "least_change_taken_as_resolved": "57%"}, "Tauc gap": {"bar": "missed, with an error in a change of 23%, against a bar of 9% and 39% for predicting no change", "least_change_taken_as_resolved": "26%"}, "mean bond length": {"bar": "missed, with an error in a change of 2.7% among films, against a bar of 2% and 22% for predicting no change", "least_change_taken_as_resolved": "4%"}, "mean coordination number": {"bar": "missed, with an error in a change of 13% (15% among films), against a bar of 10% and 69% for predicting no change", "least_change_taken_as_resolved": "17%"}}}, "known_limit": "In the comparison with measurements, five of nine films with much La or Zr had a calculated κ of 1.6 to 1.8 times the measured one, though two of LaLuO₃ had a third too little. So a rise in κ that comes from adding either may not be real.", "atoms_in_the_cell": {"Al": 24, "Hf": 2, "O": 62, "Zr": 11}, "density_g_per_cm3": 4.429, "youngs_modulus_gpa": 157.309, "mean_coordination": 5.351, "mean_bond_length_angstrom": 1.949, "formation_energy_ev_per_atom": -3.386, "bulk_modulus_gpa": 150.584, "shear_modulus_gpa": 59.322, "failures": [], "structure_from_the_learned_potential": {"cubic_cell_side_angstrom": 10.399, "positions_angstrom": {"Al": [[0.91, 9.726, 1.456], [7.869, 3.212, 1.638], [9.871, 0.268, 3.951], [5.866, 0.269, 1.078], [4.002, 1.483, 7.047], [0.863, 8.622, 6.237], [8.517, 8.288, 4.818], [3.266, 6.827, 5.417], [4.061, 9.264, 5.459], [6.71, 0.672, 6.004], [9.165, 0.168, 6.964], [3.755, 5.795, 10.299], [7.512, 9.079, 9.348], [6.134, 2.273, 8.805], [2.983, 3.54, 5.637], [5.268, 3.214, 1.229], [1.287, 2.454, 7.956], [2.33, 8.382, 3.375], [3.783, 8.712, 0.57], [1.756, 7.198, 8.523], [5.103, 7.621, 2.513], [6.46, 7.902, 6.725], [0.156, 9.904, 9.219], [4.375, 9.222, 8.404]], "Hf": [[3.085, 1.393, 0.053], [4.997, 1.602, 3.74]], "O": [[6.637, 1.864, 1.794], [9.665, 2.023, 4.164], [7.887, 4.06, 3.213], [4.439, 10.162, 9.975], [6.758, 7.149, 2.061], [7.331, 9.809, 0.526], [3.299, 8.067, 9.237], [8.73, 7.002, 3.458], [4.995, 6.029, 3.385], [0.587, 8.336, 2.888], [3.611, 1.829, 5.265], [8.222, 1.643, 6.674], [7.728, 9.516, 6.156], [0.975, 8.806, 8.029], [4.327, 1.172, 1.826], [6.742, 3.806, 8.175], [5.165, 9.164, 1.702], [8.61, 9.525, 3.466], [8.748, 4.665, 9.598], [2.787, 1.72, 8.41], [4.077, 8.286, 3.879], [2.091, 5.911, 9.791], [6.899, 6.409, 7.59], [7.649, 1.794, 9.538], [2.228, 3.566, 3.956], [5.387, 10.309, 4.975], [1.992, 6.808, 6.722], [3.799, 5.151, 5.508], [3.981, 7.008, 1.187], [6.745, 1.938, 4.705], [2.554, 9.164, 1.751], [1.476, 0.157, 10.265], [3.908, 4.406, 0.97], [7.793, 7.462, 10.018], [9.608, 3.259, 1.341], [3.704, 10.084, 7.037], [6.718, 4.64, 5.443], [9.155, 4.092, 6.837], [10.27, 10.066, 5.631], [4.919, 2.388, 10.037], [9.999, 9.129, 0.425], [2.003, 2.472, 1.242], [0.157, 6.185, 8.425], [2.234, 6.557, 3.863], [10.102, 4.855, 4.54], [2.252, 8.904, 5.152], [4.957, 5.614, 9.055], [1.504, 3.65, 6.647], [0.61, 0.612, 2.647], [0.461, 3.363, 9.187], [6.118, 8.888, 8.236], [9.987, 7.449, 5.701], [5.732, 1.203, 7.455], [4.236, 3.314, 7.076], [6.673, 4.287, 0.809], [9.721, 6.447, 1.215], [4.612, 7.716, 6.366], [1.271, 4.919, 1.942], [6.988, 7.396, 5.103], [4.87, 3.467, 3.061], [0.014, 1.168, 7.986], [8.904, 9.686, 8.48]], "Zr": [[0.193, 5.472, 6.526], [8.491, 8.163, 1.594], [0.705, 2.796, 2.653], [3.345, 4.888, 2.87], [5.424, 4.939, 6.991], [0.243, 5.062, 10.36], [0.205, 6.264, 3.123], [8.884, 2.909, 8.524], [7.024, 5.675, 9.559], [8.336, 3.26, 5.105], [6.963, 5.813, 3.722]]}}, "structure_relaxed_by_dft": {"cubic_cell_side_angstrom": 10.399, "positions_angstrom": {"Al": [[0.907, 9.726, 1.457], [7.866, 3.199, 1.641], [9.878, 0.267, 3.959], [5.851, 0.265, 1.067], [4.003, 1.484, 7.047], [0.865, 8.62, 6.238], [8.509, 8.288, 4.817], [3.282, 6.831, 5.402], [4.053, 9.273, 5.455], [6.709, 0.677, 6.004], [9.165, 0.166, 6.968], [3.76, 5.787, 10.294], [7.513, 9.08, 9.351], [6.135, 2.279, 8.799], [2.993, 3.542, 5.64], [5.262, 3.213, 1.23], [1.294, 2.456, 7.96], [2.321, 8.385, 3.376], [3.784, 8.711, 0.567], [1.763, 7.201, 8.514], [5.1, 7.617, 2.511], [6.462, 7.909, 6.726], [0.156, 9.906, 9.219], [4.376, 9.226, 8.401]], "Hf": [[3.081, 1.399, 0.061], [5.013, 1.595, 3.729]], "O": [[6.624, 1.854, 1.812], [9.669, 2.022, 4.165], [7.882, 4.053, 3.211], [4.442, 10.161, 9.977], [6.755, 7.152, 2.063], [7.321, 9.809, 0.531], [3.296, 8.077, 9.232], [8.728, 7.003, 3.459], [4.991, 6.02, 3.375], [0.578, 8.337, 2.879], [3.618, 1.832, 5.261], [8.221, 1.639, 6.673], [7.725, 9.517, 6.155], [0.973, 8.806, 8.029], [4.314, 1.167, 1.818], [6.749, 3.807, 8.169], [5.155, 9.167, 1.712], [8.61, 9.53, 3.473], [8.762, 4.667, 9.6], [2.793, 1.72, 8.409], [4.07, 8.257, 3.892], [2.098, 5.917, 9.784], [6.903, 6.416, 7.595], [7.65, 1.804, 9.546], [2.223, 3.58, 3.973], [5.389, 10.306, 4.97], [1.992, 6.832, 6.702], [3.808, 5.155, 5.512], [3.984, 7.005, 1.175], [6.745, 1.945, 4.709], [2.55, 9.152, 1.747], [1.474, 0.159, 10.267], [3.904, 4.397, 0.961], [7.79, 7.467, 10.025], [9.602, 3.254, 1.346], [3.703, 10.088, 7.034], [6.739, 4.65, 5.449], [9.166, 4.089, 6.847], [10.268, 10.068, 5.636], [4.929, 2.377, 10.042], [9.994, 9.134, 0.422], [2.005, 2.472, 1.263], [0.165, 6.185, 8.421], [2.228, 6.559, 3.864], [10.102, 4.853, 4.541], [2.243, 8.929, 5.143], [4.96, 5.609, 9.05], [1.514, 3.655, 6.657], [0.614, 0.608, 2.651], [0.482, 3.356, 9.203], [6.118, 8.89, 8.24], [9.981, 7.459, 5.697], [5.733, 1.199, 7.455], [4.253, 3.31, 7.073], [6.674, 4.275, 0.808], [9.724, 6.451, 1.217], [4.613, 7.728, 6.371], [1.272, 4.916, 1.941], [6.981, 7.393, 5.104], [4.854, 3.46, 3.062], [0.014, 1.171, 7.993], [8.903, 9.683, 8.482]], "Zr": [[0.19, 5.471, 6.52], [8.493, 8.17, 1.594], [0.694, 2.799, 2.667], [3.331, 4.882, 2.862], [5.432, 4.946, 6.986], [0.255, 5.064, 10.359], [0.197, 6.267, 3.121], [8.897, 2.902, 8.535], [7.04, 5.672, 9.552], [8.337, 3.263, 5.113], [6.961, 5.809, 3.711]]}}, "run_times": ["melt and quench on the learned potential PET-MAD-S 1.6 (with VASP's single points, to correct its pressure), 5 runs (99 to 102 atoms): 4,754 to 8,973 s each on 4 vCPUs (AMD EPYC, Intel Xeon).", "r²SCAN+rVV10 relaxation in VASP, 6 runs (99 to 102 atoms): 243 to 567 s each on 16 vCPUs (AMD EPYC, Intel Xeon).", "r²SCAN response to a field in VASP, 4 runs (99 to 102 atoms): 1,210 to 1,593 s each on 16 vCPUs (AMD EPYC).", "r²SCAN+rVV10 force constants in VASP, 4 runs (99 to 102 atoms): 518 to 716 s each on 16 vCPUs (AMD EPYC).", "r²SCAN+rVV10 elastic constants in VASP, 6 runs (99 to 102 atoms): 618 to 1,150 s each on 16 vCPUs (AMD EPYC, Intel Xeon).", "HSE06 levels in VASP, 4 runs (99 to 102 atoms): 132 to 271 s each on 16 vCPUs (AMD EPYC, Intel Xeon).", "r²SCAN optical spectrum in VASP, 4 runs (99 to 102 atoms): 472 to 693 s each on 16 vCPUs (AMD EPYC).", "melt and quench on the learned potential PET-MAD-S 1.6 (102 atoms): 4,996 s on 4 vCPUs (AMD EPYC)."]}